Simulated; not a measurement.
{"formula": "CaB12H12", "space_group": "C2/c", "property": "Bader charges", "method": {"name": "r²SCAN, with Bader's analysis of the density", "program": "our DFT code", "known_error": "In our tests on over 100 crystals, our DFT code's and VASP's mean charges of an element differed by 0.01 e in the median, and by about 0.3 e at most, in perchlorates, where our DFT code's match a calculation with all the electrons."}, "notes": ["Sites are numbered by element in the order of the structure's list, and are given only where an element's atoms differ by 0.05 e or more.", "A Bader charge is not an oxidation state: in a salt it's usually smaller, and in an alloy it also counts how the atoms share the space.", "Our own script averages the atoms' charges, and gives any maximum of the density on a bond between two like atoms of a non-metal or metalloid to those atoms.", "The remaining notes are on the crystal's structure and ground state.", "The gap in r²SCAN is typically 20 to 30% too narrow, by our tests."], "values": {"mean_charges_e": {"Ca": 1.62, "B": 0.5, "H": -0.64}, "charges_of_unlike_sites_e": {"B1": 0.56, "B2": 0.43, "B3": 0.53, "B4": 0.62, "B5": 0.43, "B6": 0.45}, "mean_basin_volumes_Å3": {"Ca": 13.4, "B": 6.6, "H": 10.4}}, "structure": {"cell": {"a": 6.922, "b": 12.485, "c": 10.693, "beta": 89.4}, "sites": [["Ca", "4e", 0, 0.1703, 0.25], ["B", "8f", 0.0371, 0.163, 0.5934], ["B", "8f", 0.083, 0.0486, 0.6868], ["B", "8f", 0.0837, 0.2783, 0.6863], ["B", "8f", 0.1586, 0.0917, 0.8378], ["B", "8f", 0.1558, 0.2336, 0.8361], ["B", "8f", 0.2307, 0.1629, 0.7005], ["H", "8f", 0.0679, 0.1628, 0.4833], ["H", "8f", 0.148, 0.0309, 0.1388], ["H", "8f", 0.1448, 0.3599, 0.6427], ["H", "8f", 0.1055, 0.3378, 0.3375], ["H", "8f", 0.2347, 0.2155, 0.1012], ["H", "8f", 0.2297, 0.4575, 0.1013]], "relaxed_in": "r²SCAN", "starting_structure": "a measured one from the Crystallography Open Database"}, "ground_state": {"method": "r²SCAN", "program": "our DFT code", "energy_above_hull_meV_per_atom": 0, "magnetic_order": "none"}, "notes_on_the_results": {"notes": ["The basins leave out 6% of the cell, where the density is under 0.001 electrons per bohr³."]}, "run_times": {"this_property": ["Our DFT code, r²SCAN single point with Bader charges (50 atoms, 81 k-points): 13 s on 16 vCPUs (AMD EPYC)."]}}